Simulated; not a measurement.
{"formula": "Ca2TiSiO6", "space_group": "Fm-3m", "property": "core-level shift in X-ray photoemission", "of": {"line": "Ca 2p", "reference": "calcium, in space group 225"}, "method": {"name": "r²SCAN without spin–orbit coupling, with a core electron taken out of one atom in a supercell of 80 atoms, and the valence electrons relaxed (ΔSCF). Our own script subtracts the reference crystal's result", "program": "VASP 6.6.1, with our DFT code and pydefect 0.10.1 for a charged supercell's images", "known_error": "In our tests on 16 lines of oxides with a gap, 11 shifts were 0.4 to 1.5 eV above the measured ones, by 1.1 on average, and the others, which were Ti's and those of the narrow-gap Bi₂O₂Se, were up to 0.8 below them."}, "notes": ["The hole leaves the supercell charged. The screening part includes a correction of +0.48 eV for its periodic images, with the electrons' permittivity of 4.6 that our DFT code gives in r²SCAN.", "Counted from the valence band's top, as the known error's measurements of such crystals are too, a shift tells as much of that top as of the atom's charge. Counted from the Fermi level, as most spectra are, the line would lie higher by up to that top's real distance from the conduction band. The top is r²SCAN's, whose error differs between kinds of state, so a small shift between two crystals with unlike tops may be the functional's.", "A positive shift is a higher binding energy than the reference's. The initial-state part is from the level's depth in the ground state, and the screening part is positive where the hole is screened less well than in the reference. Satellites, vibrations and surfaces are left out.", "The level's depth is from the crystal's own cell, and the screening part from two runs of the supercell with the same settings, with the hole and without. There the hole's atom is a species of its own, and the others may have softer PAW files.", "The reference was calculated at its measured structure.", "The remaining notes are on the crystal's structure and ground state.", "The measured crystal that matches it was made under high pressure, and may be only metastable at normal pressure.", "The gap in r²SCAN is typically 20 to 30% too narrow, by our tests."], "values": {"binding_energy_from_the_valence_band_top_eV": 345.1, "binding_energy_shift_eV": -1.1, "initial_state_part_eV": -3.47, "screening_part_eV": 2.38, "counted_from": "the valence band's top", "reference_counted_from": "the Fermi level"}, "structure": {"cell": {"a": 7.413}, "sites": [["Ca", "8c", 0.25, 0.25, 0.25], ["Ti", "4a", 0, 0, 0], ["Si", "4b", 0.5, 0.5, 0.5], ["O", "24e", 0.2605, 0, 0]], "relaxed_in": "r²SCAN", "starting_structure": "a measured one from the Crystallography Open Database"}, "ground_state": {"method": "r²SCAN", "program": "our DFT code", "energy_above_hull_meV_per_atom": 82, "magnetic_order": "none"}, "run_times": {"this_property": ["Our DFT code, r²SCAN DFPT permittivity and Born charges with their ground state (10 atoms, 6×6×6 k-mesh, further k-points of its own for the field's response): 12 s on 4 vCPUs (AMD EPYC).", "pydefect, image-charge correction: 2 s on 4 vCPUs (AMD EPYC).", "Its runs, timed or not, include those on its reference."]}}